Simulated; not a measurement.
{"formula": "RhPd3Cu2", "space_group": "P4/mmm", "property": "Bader charges", "method": {"name": "r²SCAN, with Bader's analysis of the density", "program": "our DFT code", "known_error": "In our tests on over 100 crystals, our DFT code's and VASP's mean charges of an element differed by 0.01 e in the median, and by about 0.3 e at most, in perchlorates, where our DFT code's match a calculation with all the electrons."}, "notes": ["Sites are numbered by element in the order of the structure's list, and are given only where an element's atoms differ by 0.05 e or more.", "A Bader charge is not an oxidation state: in a salt it's usually smaller, and in an alloy it also counts how the atoms share the space.", "Our own script averages the atoms' charges, and gives any maximum of the density on a bond between two like atoms of a non-metal or metalloid to those atoms.", "Electrons between the atoms, as in an electride, count as an atom's unless the density has a maximum there.", "The remaining notes are on the crystal's structure and ground state.", "r²SCAN can give a metal moments that are too large, or that the real one lacks, and can choose the wrong order."], "caution": "The crystal's structure or ground state is in some doubt; see the notes after the results.", "structure": {"cell": {"a": 2.75, "c": 10.85}, "sites": [["Rh", "1a", 0, 0, 0], ["Pd", "1d", 0.5, 0.5, 0.5], ["Pd", "2h", 0.5, 0.5, 0.1774], ["Cu", "2g", 0, 0, 0.3394]], "relaxed_in": "r²SCAN", "starting_structure": "a calculated one from the Alexandria database"}, "values": {"mean_charges_e": {"Rh": 0.09, "Pd": -0.19, "Cu": 0.24}, "charges_of_unlike_sites_e": {"Pd1": -0.25, "Pd2": -0.16}, "mean_basin_volumes_Å3": {"Rh": 14.6, "Pd": 15.1, "Cu": 11.0}}, "ground_state": {"method": "r²SCAN", "program": "our DFT code", "energy_above_hull_meV_per_atom": 44, "magnetic_order": "ferromagnetic"}, "notes_on_the_results": {"notes": ["The remaining notes are on the crystal's structure and ground state.", "The ground state leaves out spin–orbit coupling, which is strong on Rh, and can change or remove the moments, and with them the order and any gap."]}, "run_times": {"this_property": ["Our DFT code, r²SCAN single point with Bader charges (6 atoms, 1,296 k-points, spin-polarised): 38 s on 4 vCPUs (AMD EPYC)."]}}